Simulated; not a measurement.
{"formula": "BaAg2Te2", "space_group": "P-1", "property": "effective masses", "method": {"name": "r²SCAN+rVV10 without spin–orbit coupling or phonons, as the bare bands' conductivity masses, averaged over each edge's carriers at 300 K", "program": "The DFT code and BoltzTraP2 26.3.1", "known_error": "In our tests against HSE06 with spin–orbit coupling, r²SCAN's mean masses were 8% off for the electrons of 12 semiconductors and 13% off for the holes of nine, which were mostly too light."}, "notes": ["A carrier's mass is the harmonic mean over directions.", "The distance to the next band is the least at one k-point, among the states within 0.1 eV of the edge.", "Spin–orbit coupling on its heavy atoms can change the masses markedly.", "The remaining notes are on the crystal's structure and ground state.", "r²SCAN+rVV10 puts Cu's and Ag's filled d levels too high, so such a compound's gap is typically 0.6 to 1.1 eV too narrow, and can close.", "With spin–orbit coupling a gap in r²SCAN+rVV10 is usually too narrow, so it needn't be nearer the real one than the gap without."], "caution": "The crystal's structure or ground state is in some doubt; see the notes after the results.", "structure": {"cell": {"a": 4.771, "b": 7.091, "c": 9.355, "alpha": 83.93, "beta": 77.74, "gamma": 81.77}, "sites": [["Ag", "2i", 0.0798, 0.1527, 0.0719], ["Ag", "2i", 0.3916, 0.3713, 0.2129], ["Ba", "2i", 0.2359, 0.2369, 0.6477], ["Te", "2i", 0.1558, 0.7421, 0.6322], ["Te", "2i", 0.3696, 0.754, 0.089]], "relaxed_in": "r²SCAN+rVV10", "starting_structure": "a calculated one from the Alexandria database"}, "values": {"electron_mass_mₑ": 0.21, "electron_masses_by_direction_mₑ": {"at 28° from [101]": 0.16, "at 12° from [10−1]": 0.21, "at 4° from b": 0.29}, "electron_density_of_states_mass_mₑ": 0.21, "effective_density_of_conduction_states_at_300_K_per_cm3": 2.4e+18, "conduction_bottom_at": "Γ", "distance_to_the_next_conduction_band_eV": 0.1, "hole_mass_mₑ": 0.71, "hole_masses_by_direction_mₑ": {"at 23° from the normal to the ac plane": 0.42, "at 20° from c": 1.1, "at 15° from a": 1.1}, "hole_density_of_states_mass_mₑ": 1.6, "effective_density_of_valence_states_at_300_K_per_cm3": 4.9e+19, "valence_top_at": "Γ", "distance_to_the_next_valence_band_eV": 0.08}, "ground_state": {"method": "r²SCAN+rVV10", "program": "dft", "energy_above_hull_meV_per_atom": 44, "magnetic_order": "none"}, "notes_on_the_results": {"notes": ["The remaining notes are on the crystal's structure and ground state.", "The crystal lies 44 meV per atom above another structure of this formula, one from the Materials Project in space group Pnma."]}, "run_times": {"this_property": ["r²SCAN+rVV10 single point with band energies, 5 runs (10 atoms, 32 k-points): from 12 s (bands at 98 k-points) to 20 s (bands at 320 k-points) on 16 vCPUs, summing to 84 s.", "r²SCAN+rVV10 single point with band energies (10 atoms, 32 k-points, bands at 1 k-point): 10 s on 4 vCPUs (AMD EPYC).", "BoltzTraP2, band interpolation and Boltzmann transport (10 atoms, 5 bands, 629 irreducible k-points): 9 s on 4 vCPUs (AMD EPYC).", "Together these used 24 vCPU-minutes."]}}